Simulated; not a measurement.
{"formula": "La5Sc", "space_group": "Cmmm", "property": "plasma frequency and Fermi velocity", "method": {"name": "r²SCAN", "program": "The DFT code and BoltzTraP2 26.3.1", "known_error": "In our tests on 28 metals, its plasma frequencies missed the measured ones by 13% in the median and were mostly too high, most of all in the magnets Fe and FeSn, at 1.7 and 2.6 times the measured."}, "notes": ["BoltzTraP2 interpolated the bands from 430 irreducible k-points. The sums over the Fermi surface are at 300 K, without spin–orbit coupling. The plasma frequency is Drude's, unscreened. All electrons are taken to have one mean free path λ, which isn't calculated. Correlations that make electrons heavier are left out.", "These are the figures of the magnetic order that is given, and can change much with that order.", "The remaining notes are on the crystal's structure and ground state.", "r²SCAN can give a metal moments that are too large, or that the real one lacks, and can choose the wrong order."], "caution": "The crystal's structure or ground state is in some doubt; see the notes after the results.", "values": {"plasma_frequency_eV": 3.02, "rms_fermi_velocity_1e5_m_per_s": 3.32, "resistivity_times_mean_free_path_1e-16_ohm_m2": 19.0, "lowest_plasma_frequency_eV": 2.56, "highest_plasma_frequency_eV": 3.3, "resistivity_times_mean_free_path_along_best_axis_1e-16_ohm_m2": 16.0, "resistivity_times_mean_free_path_along_worst_axis_1e-16_ohm_m2": 25.9, "spin_polarisation_of_current_percent": 11}, "structure": {"cell": {"a": 5.228, "b": 15.642, "c": 5.222}, "sites": [["La", "2a", 0, 0, 0], ["La", "4i", 0, 0.3347, 0], ["La", "4j", 0, 0.1657, 0.5], ["Sc", "2c", 0.5, 0, 0.5]], "relaxed_in": "r²SCAN", "starting_structure": "a calculated one from the Alexandria database"}, "ground_state": {"method": "r²SCAN", "program": "dft", "energy_above_hull_meV_per_atom": 35, "magnetic_order": "ferromagnetic", "kind_of_order_is_decided_in_this_method": false}, "notes_on_the_results": {"notes": ["The plasma frequency is 3.30 eV along c, 3.15 along a and 2.56 along b, with a root mean square of 3.02.", "The resistivity times λ is 16.0 × 10⁻¹⁶ Ω m² along c, 17.7 along a and 25.9 along b, with a harmonic mean of 19.0.", "The mean plasma frequency is 2.26 eV for the majority spin and 2.01 eV for the minority spin, which add in squares. In these sums the two spins have 0.64 and 0.49 states per eV and atom, with root-mean-square velocities of 3.29 and 3.35 × 10⁵ m/s. With one relaxation time, the current's spin polarisation is 11%, in favour of the majority spin.", "The remaining notes are on the crystal's structure and ground state.", "The magnetic order is undecided, since the lowest states are too close to rank with confidence."]}, "run_times": {"this_property": ["r²SCAN single point with band energies, 5 runs (6 atoms, 400 k-points, spin-polarised): from 19 s (bands at 70 k-points) to 40 s (bands at 320 k-points) on 16 vCPUs (AMD EPYC), summing to 2.4 min.", "BoltzTraP2, band interpolation and Boltzmann transport, 3 runs (6 atoms): from 5 s (16 bands, 70 irreducible k-points) to 8 s (18 bands, 430 irreducible k-points) on 4 vCPUs (AMD EPYC), summing to 18 s.", "Together these used 39 vCPU-minutes."]}}